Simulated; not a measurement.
{"formula": "Hg4Te2SeS", "space_group": "I-42m", "property": "Bader charges", "method": {"name": "r²SCAN+rVV10, with Bader's analysis of the density", "program": "our DFT code", "known_error": "In our tests on over 100 crystals, our DFT code's and VASP's mean charges of an element differed by 0.01 e in the median, and by about 0.3 e at most, in perchlorates, where our DFT code's match a calculation with all the electrons."}, "notes": ["A Bader charge is not an oxidation state: in a salt it's usually smaller, and in an alloy it also counts how the atoms share the space.", "Our own script averages the atoms' charges, and gives any maximum of the density on a bond between two like atoms of a non-metal or metalloid to those atoms.", "Electrons between the atoms, as in an electride, count as an atom's unless the density has a maximum there.", "The values leave out spin–orbit coupling."], "caution": "The crystal's structure or ground state is in some doubt; see the notes after the results.", "values": {"mean_charges_e": {"Hg": 0.34, "Te": -0.15, "Se": -0.45, "S": -0.59}, "mean_basin_volumes_Å3": {"Hg": 28.1, "Te": 38.1, "Se": 31.6, "S": 27.1}}, "structure": {"cell": {"a": 6.289, "c": 12.491}, "sites": [["Hg", "8i", 0.2425, 0.2425, 0.386], ["Te", "4d", 0, 0.5, 0.25], ["Se", "2a", 0, 0, 0], ["S", "2b", 0, 0, 0.5]], "relaxed_in": "r²SCAN+rVV10", "starting_structure": "a calculated one from the Alexandria database"}, "ground_state": {"method": "r²SCAN+rVV10", "program": "our DFT code", "energy_above_hull_meV_per_atom": 37, "magnetic_order": "none"}, "notes_on_the_results": {"notes": ["The remaining notes are on the crystal's structure and ground state.", "The ground state's bands, in r²SCAN+rVV10, touch or overlap only slightly, and that functional can close a real gap."]}, "run_times": {"this_property": ["Our DFT code, r²SCAN+rVV10 single point with Bader charges (8 atoms, 392 k-points): 40 s on 4 vCPUs (AMD EPYC)."]}}